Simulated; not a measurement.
{"formula": "ZnC2O4·2H2O", "space_group": "C2/c", "property": "refractive index and optical absorption", "method": {"name": "r²SCAN+rVV10 by independent particles, moved to HSE06's gap, without excitons, local fields, phonons or spin–orbit coupling", "program": "dft", "known_error": "In our tests on 54 crystals with direct gaps over 1.2 eV, it missed the refractive index measured below the gap by 3% on average, while Abbe numbers were about a quarter too high, and absorption near the edge was often only half the measured."}, "notes": ["Local fields would lower the index and the absorption most for light polarised perpendicular to its chains.", "The remaining notes are on the crystal's structure and ground state.", "The gap in r²SCAN+rVV10 is typically 20 to 30% too narrow, by our tests."], "caution": "The crystal's structure or ground state is in some doubt; see the notes after the results.", "structure": {"cell": {"a": 11.032, "b": 5.413, "c": 9.4, "beta": 124.39}, "sites": [["Zn", "4e", 0, 0.0595, 0.25], ["H", "8f", 0.1687, 0.1533, 0.1446], ["H", "8f", 0.2309, 0.378, 0.6525], ["C", "8f", 0.0511, 0.4388, 0.8502], ["O", "8f", 0.0886, 0.2325, 0.9233], ["O", "8f", 0.0884, 0.3548, 0.4242], ["O", "8f", 0.1854, 0.052, 0.2404]], "relaxed_in": "r²SCAN+rVV10", "starting_structure": "a measured one from the Crystallography Open Database"}, "values": {"refractive_index_at_long_wavelengths": 1.61, "electronic_permittivity": 2.59, "refractive_index_at_589_nm": 1.62, "refractive_index_at_589_nm_by_polarisation": {"at 3° from a": 1.49, "nearly perpendicular to the ab plane": 1.61, "along b": 1.76}, "birefringence_at_long_wavelengths": 0.253, "birefringence_at_589_nm": 0.269, "abbe_number": 57, "onset_of_direct_absorption_at_1_per_μm_eV": 5.53, "onset_above_band_gap_eV": 0.47, "onset_of_direct_absorption_at_10_per_μm_eV": 6.51, "direct_absorption_at_589_nm_per_μm": 0, "efficiency_of_an_ideal_solar_cell_0.5_μm_thick_by_direct_absorption_percent": 0.0}, "ground_state": {"method": "r²SCAN+rVV10", "program": "dft", "energy_above_hull_meV_per_atom": 36, "magnetic_order": "none"}, "notes_on_the_results": {"notes": ["Every transition is moved up by 1.55 eV, which makes the least direct gap 5.10 eV, as in HSE06. The band gap in HSE06 is 5.06 eV, and without phonons nothing is absorbed between the two.", "The transition across r²SCAN+rVV10's least direct gap, at Γ, is forbidden or nearly so: its Kane energy 2|p|²/m is under 0.01 eV. The first transition at that point whose mean Kane energy is 1 eV or more lies 1.50 eV higher.", "Direct absorption that is under 1 per μm, but can still matter in a thick piece, begins at the least direct gap of 5.10 eV.", "Some polarisation reaches 1 per μm at 5.51 eV, and at 5.76 eV all of them do, a spread of 0.25 eV. The first polarisation lies along a and the last along b, 90° apart.", "Up to 12 eV, the mean ε₂, smoothed, has peaks of 0.33 at 5.8 eV, 2.4 at 6.9 eV, 0.86 at 7.5 eV and 3.5 at 10.7 eV.", "The onsets share the error of HSE06's gap. In our tests on crystals other than halides to which it gave 4 to 6 eV, HSE06 missed 14 measured band gaps by 0.4 eV on average, nearly always too narrow, and 28 edges of absorption by as much, either way.", "The remaining notes are on the crystal's structure and ground state.", "Its volume ends 7% smaller and its cell's a ends 6% shorter than in the measured structure from which it began. The calculation leaves out thermal and zero-point expansion."]}, "run_times": {"this_property": ["HSE06 single point with band energies (26 atoms, 24 k-points, bands at 3 k-points): 22 s on 16 vCPUs (AMD EPYC).", "r²SCAN+rVV10 single point with independent-particle optics, 2 runs (26 atoms, 72 k-points): 12 s (1 k-point for the optics, 39 empty bands) and 1.9 min (60 empty bands) on 16 vCPUs (AMD EPYC).", "Together these used 39 vCPU-minutes."]}}